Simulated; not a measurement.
{"formula": "Ti4CoNi3", "space_group": "Pmma", "property": "electric field gradients and quadrupole couplings", "method": {"name": "r²SCAN", "program": "our DFT code", "known_error": "In our tests on 74 crystals, none a known magnet or with a U, 83 quadrupole couplings lay typically 10% from the measured ones, but small ones can be far off, and in four salts with nearly degenerate d orbitals Fe's Mössbauer splittings were mostly 1.6 to 3 times too large."}, "notes": ["The gradients are for atoms at rest. Vzz is the tensor's principal value of largest size. A coupling is the size of eQVzz/h, for the isotope's tabulated quadrupole moment Q (Stone, IAEA, INDC(NDS)-0833, 2021). A site's number counts its element's sites in the structure's order.", "The gradients are those of the magnetic state, whose order, uneven filling of the orbitals or slight distortion can give a site a gradient or an asymmetry that the structure's symmetry forbids. Where it makes a site's atoms differ, the largest is given. An NQR line leaves out the hyperfine field of that order, which would split it.", "The remaining notes are on the crystal's structure and ground state.", "r²SCAN puts the magnetic metals Cr, Fe and Co too low in energy beside many of their compounds, so one that has been made can seem unstable, most of all where that element is among its competing phases.", "r²SCAN can give a metal moments that are too large, or that the real one lacks, and can choose the wrong order."], "caution": "Some of these results are doubtful; see the notes after them.", "values": {"sites": {"Ti1": {"Vzz_1e21_V_per_m2": 0.48, "asymmetry": 0.89, "isotope": "49Ti", "quadrupole_coupling_size_MHz": 2.85, "highest_NQR_line_MHz": 0.559}, "Ti2": {"Vzz_1e21_V_per_m2": 0.33, "asymmetry": 0.29, "isotope": "49Ti", "quadrupole_coupling_size_MHz": 1.94, "highest_NQR_line_MHz": 0.413}, "Co": {"Vzz_1e21_V_per_m2": -1.2, "asymmetry": 0.32, "Vzz_axis": "towards a neighbouring Ni", "isotope": "59Co", "quadrupole_coupling_size_MHz": 12.2, "highest_NQR_line_MHz": 2.59}, "Ni1": {"Vzz_1e21_V_per_m2": 1.44, "asymmetry": 0.48, "isotope": "61Ni", "quadrupole_coupling_size_MHz": 5.65, "highest_NQR_line_MHz": 2.93}, "Ni2": {"Vzz_1e21_V_per_m2": 1.06, "asymmetry": 0.07, "isotope": "61Ni", "quadrupole_coupling_size_MHz": 4.14, "highest_NQR_line_MHz": 2.07}, "Ni3": {"Vzz_1e21_V_per_m2": -0.19, "asymmetry": 0.98, "isotope": "61Ni", "quadrupole_coupling_size_MHz": 0.763, "highest_NQR_line_MHz": 0.439}}}, "structure": {"cell": {"a": 8.475, "b": 5.89, "c": 4.291}, "sites": [["Ti", "4g", 0, 0.2488, 0], ["Ti", "4k", 0.25, 0.2482, 0.4733], ["Co", "2c", 0, 0, 0.5], ["Ni", "2d", 0, 0.5, 0.5], ["Ni", "2e", 0.25, 0, 0.9554], ["Ni", "2f", 0.25, 0.5, 0.948]], "relaxed_in": "r²SCAN", "starting_structure": "a calculated one from the Alexandria database"}, "ground_state": {"method": "r²SCAN", "program": "our DFT code", "energy_above_hull_meV_per_atom": 59, "magnetic_order": "ferrimagnetic"}, "notes_on_the_results": {"notes": ["At Co, a coarser mesh of k-points changes the gradient by 5%.", "By Löwdin's projections, Co's d orbitals hold 7.78 electrons, and dxy + dx²−y² − (dxz + dyz)/2 − dz² is +0.01, with z along the axis of Vzz. These counts move charge from anions to cations, so they compare only between sites with like neighbours, and to about 0.03 electron. A positive imbalance makes Vzz more positive, but uneven p orbitals, which aren't counted, often outweigh it.", "The gradient at Ni1, Ni2 and Ni3 is less sure than the known error says. In our repeats of gradients over 0.3 × 10²¹ V/m² that passed our other checks, our DFT code's and VASP's sizes differed by over a quarter at 17 of 48 sites of Ni and 12 of 44 of Ir, against 4% of all others.", "At Ti1, Ti2, Ni1, Ni2 and Ni3, a coarser mesh of k-points may change the gradient by up to a quarter, or by 0.04 × 10²¹ V/m² where it is small.", "Where the asymmetry is near 1, Vzz's sign and axis say little."]}, "run_times": {"this_property": ["Our DFT code, r²SCAN single point with electric field gradients, 2 runs (16 atoms, spin-polarised): 1.9 min (384 k-points) and 4.2 min (880 k-points) on 16 vCPUs (Intel Xeon).", "Our DFT code, r²SCAN single point (16 atoms, 480 k-points, spin-polarised): 2.9 min on 16 vCPUs (Intel Xeon).", "Together these used 2.4 vCPU-hours."]}}